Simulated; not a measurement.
{"formula": "TlSbP2Se6", "space_group": "P2_1", "property": "point defect", "of": {"defect": "Cl on Se's site", "site": ["Se", "2a", 0.086, 0.7041, 0.2254]}, "method": {"name": "HSE06 supercell at one k-point, with the atoms held where r²SCAN+rVV10 left them after a search in PBEsol, and corrected for its size", "program": "VASP 6.6.1, with our DFT code for the band gap and the permittivities, and pydefect 0.10.1 for the correction"}, "notes": ["Only the nearest neighbours are listed, so longer bonds may be left out.", "The remaining notes are on the crystal's structure and ground state.", "The gap in r²SCAN+rVV10 is typically 20 to 30% too narrow, by our tests."], "values": {"host_band_gap_eV": 2.07, "stable_charges": [1, -1], "transition_levels": [{"charges": "+1/-1", "above_valence_band_eV": 1.23, "below_conduction_band_eV": 0.84}]}, "structure": {"cell": {"a": 6.867, "b": 7.917, "c": 9.946, "beta": 90.57}, "sites": [["Tl", "2a", 0.1873, 0, 0.0028], ["Sb", "2a", 0.3176, 0.7172, 0.4847], ["P", "2a", 0.1943, 0.2945, 0.3213], ["P", "2a", 0.3017, 0.5068, 0.1902], ["Se", "2a", 0.0768, 0.7011, 0.7634], ["Se", "2a", 0.086, 0.7041, 0.2254], ["Se", "2a", 0.1533, 0.4147, 0.5238], ["Se", "2a", 0.3394, 0.4115, 0.9924], ["Se", "2a", 0.4214, 0.0967, 0.3208], ["Se", "2a", 0.4315, 0.0873, 0.6967]], "relaxed_in": "r²SCAN+rVV10", "starting_structure": "a calculated one from the Materials Project"}, "ground_state": {"method": "r²SCAN+rVV10", "program": "our DFT code", "energy_above_hull_meV_per_atom": 0, "magnetic_order": "none"}, "notes_on_the_results": {"notes": ["Charges from +3 to −1 were calculated, in a supercell of 60 atoms whose images lie 10.5 Å apart. There, at one mean-value k-point, away from Γ, VASP relaxed 18 defect structures with PBEsol, and then, with r²SCAN+rVV10, the best at each charge that the defect held. A relaxation stops, often at its first step in the second functional, once it is predicted to gain under 4 meV more in the first or 8 meV in the second, and that gain is counted. One that runs out of steps may have up to 50 meV left. The size correction (after Kumagai and Oba) uses a static permittivity of 14 to 27 by axis. Of three sites it is on the one that is lowest at a charge of +1, by 0.00 and 0.39 eV in PBEsol. Its other charges were started only there, and on another site its levels may differ. Of the six sites that Se has, only three were calculated.", "VASP then ran HSE06 on four of the defect's structures and on the perfect cell, with the atoms held. Those are the states that were stable in r²SCAN or might become so, and the hybrid hasn't tested any other charge. The valence-band top is the perfect cell's highest level, moved by r²SCAN's step from its k-point to the true top, and the gap of 2.1 eV is HSE06's by our DFT code. These values leave out spin–orbit coupling, which narrows the ground state's gap by 0.08 eV.", "As the Fermi level rises through the gap, the defect's charge goes from +1 to −1. (+1/−1) lies 1.23 eV above the valence-band top and 0.84 eV below the conduction-band bottom. It takes more than one electron at once (negative U), and there the charge 0 lies 0.44 eV higher.", "Counting from the valence-band top, the study from r²SCAN+rVV10's energies, in the same gap, has (+1/−1) at 1.12 eV.", "At a charge of +1, it has 1 P at 2.09 Å, where Se had 1 P at 2.18 Å. At a charge of −1, it has 1 Sb at 2.68 Å, 1 P at 3.00 Å, 1 Se at 3.06 Å and 1 Tl at 3.13 Å, where Se had 1 P at 2.18 Å and 1 Tl at 3.30 Å, and lies 0.5 Å off the site, and one Se atom has moved 1.0 Å away from the defect's site."], "on_the_method": {"known_error": "Twenty donors' levels were 0.13 eV from measured ones on average, but the eight deeper than 0.1 eV were 0.3 off and the worst 1.2."}}, "run_times": {"this_property": ["Our DFT code, r²SCAN single point (20 atoms, 24 k-points): 30 s on 4 vCPUs (AMD EPYC).", "Our DFT code, r²SCAN single point (20 atoms, 72 k-points): 20 s on 16 vCPUs (AMD EPYC).", "Our DFT code, r²SCAN single point with band energies, 3 runs (20 atoms, 24 k-points): from 17 s (bands at 20 k-points) to 26 s (bands at 54 k-points) on 16 vCPUs (AMD EPYC), summing to 62 s.", "Our DFT code, r²SCAN single point with band energies (20 atoms, 36 k-points, bands at 4 k-points): 58 s on 4 vCPUs (Intel Xeon).", "Our DFT code, HSE06 single point with band energies (20 atoms, 24 k-points, bands at 4 k-points): 6.2 min on 32 vCPUs (Intel Xeon).", "Our DFT code, r²SCAN DFPT Γ-point phonons, permittivity and Born charges with their ground state (20 atoms, 36 k-points, further k-points of its own for the field's response): 3.2 min on 16 vCPUs (Intel Xeon).", "pydefect, finite-size charge corrections, 38 runs: 1 to 4 s each on 4 vCPUs, summing to 1.7 min.", "Its runs, timed or not, include those on the perfect crystal, and the semilocal search for the defect's structures."]}}